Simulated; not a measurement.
{"formula": "FeCoP2", "space_group": "P2_1/m", "property": "Bader charges", "method": {"name": "r²SCAN, with Bader's analysis of the density", "program": "our DFT code", "known_error": "In our tests on over 100 crystals, our DFT code's and VASP's mean charges of an element differed by 0.01 e in the median, and by about 0.3 e at most, in perchlorates, where our DFT code's match a calculation with all the electrons."}, "notes": ["A Bader charge is not an oxidation state: in a salt it's usually smaller, and in an alloy it also counts how the atoms share the space.", "Our own script averages the atoms' charges, and gives any maximum of the density on a bond between two like atoms of a non-metal or metalloid to those atoms.", "Electrons between the atoms, as in an electride, count as an atom's unless the density has a maximum there.", "The remaining notes are on the crystal's structure and ground state.", "r²SCAN puts the magnetic metals Cr, Fe and Co too low in energy beside many of their compounds, so one that has been made can seem unstable, most of all where that element is among its competing phases."], "values": {"mean_charges_e": {"Fe": 0.34, "Co": 0.23, "P": -0.29}, "mean_basin_volumes_Å3": {"Fe": 9.1, "Co": 9.5, "P": 13.0}}, "structure": {"cell": {"a": 4.986, "b": 3.214, "c": 5.582, "beta": 90.13}, "sites": [["Fe", "2e", -0.0018, 0.25, 0.2981], ["Co", "2e", 0.4978, 0.25, 0.2037], ["P", "2e", 0.183, 0.25, 0.924], ["P", "2e", 0.6971, 0.25, 0.5794]], "relaxed_in": "r²SCAN", "starting_structure": "a calculated one from the Open Quantum Materials Database"}, "ground_state": {"method": "r²SCAN", "program": "our DFT code", "energy_above_hull_meV_per_atom": 5, "magnetic_order": "none"}, "run_times": {"this_property": ["Our DFT code, r²SCAN single point with Bader charges (8 atoms, 924 k-points): 22 s on 16 vCPUs (Intel Xeon)."]}}